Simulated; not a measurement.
{"formula": "Sr6ScGa(BO3)6", "space_group": "R-3", "property": "electric field gradients and quadrupole couplings", "method": {"name": "r²SCAN", "program": "dft", "known_error": "In our tests on 74 crystals, 83 quadrupole couplings of various elements lay typically 10% from the measured ones, and within 25% four times in five, though small ones can be far off."}, "notes": ["The gradients are for atoms at rest. Vzz is the tensor's principal value of largest size. A coupling is the size of eQVzz/h, for the isotope's tabulated quadrupole moment Q (Stone, IAEA, INDC(NDS)-0833, 2021). A site's number counts its element's sites in the structure's order.", "The remaining notes are on the crystal's structure and ground state.", "The gap in r²SCAN is typically 20 to 30% too narrow, by our tests."], "caution": "Some of these results are doubtful; see the notes after them.", "values": {"sites": {"Sr": {"Vzz_1e21_V_per_m2": -5.3, "asymmetry": 0.43, "isotope": "87Sr", "quadrupole_coupling_size_MHz": 39.1, "highest_NQR_line_MHz": 6.41}, "Sc": {"Vzz_1e21_V_per_m2": -1.5, "asymmetry": 0.0, "isotope": "45Sc", "quadrupole_coupling_size_MHz": 7.95, "highest_NQR_line_MHz": 1.7}, "Ga": {"Vzz_1e21_V_per_m2": 0.28, "asymmetry": 0.0, "Vzz_axis": "along c", "isotope": "69Ga", "quadrupole_coupling_size_MHz": 1.16, "highest_NQR_line_MHz": 0.578}, "B": {"Vzz_1e21_V_per_m2": 2.7, "asymmetry": 0.18, "isotope": "11B", "quadrupole_coupling_size_MHz": 2.65, "highest_NQR_line_MHz": 1.33}, "O1": {"Vzz_1e21_V_per_m2": -6.16, "asymmetry": 0.49, "isotope": "17O", "quadrupole_coupling_size_MHz": 3.82, "highest_NQR_line_MHz": 1.1}, "O2": {"Vzz_1e21_V_per_m2": -5.96, "asymmetry": 0.72, "isotope": "17O", "quadrupole_coupling_size_MHz": 3.69, "highest_NQR_line_MHz": 1.02}, "O3": {"Vzz_1e21_V_per_m2": 6.71, "asymmetry": 0.93, "isotope": "17O", "quadrupole_coupling_size_MHz": 4.15, "highest_NQR_line_MHz": 1.11}}}, "structure": {"cell": {"a": 12.069, "c": 9.051}, "sites": [["Sr", "18f", 0.0404, 0.4721, 0.3053], ["Sc", "3a", 0, 0, 0], ["Ga", "3b", 0, 0, 0.5], ["B", "18f", 0.0559, 0.1883, 0.2367], ["O", "18f", 0.0091, 0.264, 0.188], ["O", "18f", 0.0292, 0.8766, 0.1428], ["O", "18f", 0.0463, 0.157, 0.3853]], "relaxed_in": "r²SCAN", "starting_structure": "a calculated one from the Materials Cloud three-dimensional crystals database, as copied in the data set Massive Atomic Diversity"}, "ground_state": {"method": "r²SCAN", "program": "dft", "energy_above_hull_meV_per_atom": 0, "magnetic_order": "none"}, "notes_on_the_results": {"notes": ["By Löwdin's projections, Ga's p orbital along the axis of Vzz holds 0.41 electrons, and the two across it 0.44 each on average. These counts move charge from anions to cations, so they compare only between sites with like neighbours, and to about 0.03 electron. In our tests an imbalance of under 0.2 electron followed the gradient poorly.", "Where the asymmetry is near 1, Vzz's sign and axis say little."]}, "run_times": {"this_property": ["r²SCAN single point with electric field gradients (32 atoms, 100 k-points): 9 s on 16 vCPUs (AMD EPYC).", "r²SCAN single point (32 atoms, 100 k-points): 10 s on 16 vCPUs (AMD EPYC).", "Together these used 5.1 vCPU-minutes."]}}